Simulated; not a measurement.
{"formula": "NbFe4Co", "space_group": "F-43m", "property": "magnetic ground state among collinear orders", "method": {"name": "r²SCAN", "program": "dft", "known_error": "On metals of V to Ni other than oxides and halides in our tests, it told rightly whether a magnet has a net moment or is an antiferromagnet in 82 of 96, made strong magnets' net moments 14% too large on average, and gave moments to 13 of 22 that have no magnetic order. Its competing phases and elements may have used any of our builds. Put on one zero, their energies agreed within 0.13 meV per atom in nine of ten, but about one magnetic run in fifty ended in another state."}, "notes": ["The moments are spins alone, and a site's is that within a sphere whose radius is about 0.4 of its atom's shortest bond.", "Moments that are too large can reverse the polarisation's sign, as they do in iron.", "r²SCAN puts the magnetic metals Cr, Fe and Co too low in energy beside many of their compounds, so one that has been made can seem unstable, most of all where that element is among its competing phases.", "In our tests r²SCAN made most magnetic metals' net moments too large, a few by over half. A weak moment can be several times too large, and even a large one may not be real."], "caution": "Some of these results are doubtful; see the notes after them.", "structure": {"cell": {"a": 6.713}, "sites": [["Nb", "4a", 0, 0, 0], ["Fe", "16e", 0.6248, 0.6248, 0.6248], ["Co", "4c", 0.25, 0.25, 0.25]], "relaxed_in": "r²SCAN", "starting_structure": "a calculated one from the Alexandria database"}, "values": {"magnetic_order": "ferrimagnetic", "kind_of_order_is_decided_in_this_method": true, "net_moment_μB_per_formula_unit": 9.94, "magnetisation_T": 1.53, "site_moments_μB": {"Nb": -0.83, "Fe": 2.42, "Co": 1.96}, "spin_polarisation_at_fermi_level_percent": -61, "list_of_orders": [{"order": "parallel spins on Fe and Co with Nb opposed", "energy_meV_per_magnetic_atom": 0}, {"order": "Fe opposed to Nb and Co (spins opposed in none of the Fe–Fe pairs at 2.37 Å, all of the Fe–Nb pairs at 2.78 Å and all of the Co–Fe pairs at 2.78 Å)", "energy_meV_per_magnetic_atom": 122}, {"order": "spins opposed in 1/3 of the Fe–Fe pairs at 2.37 Å and 1/3 of the Co–Fe pairs at 2.78 Å (no moment on Nb)", "energy_meV_per_magnetic_atom": 141}]}, "ground_state": {"method": "r²SCAN", "program": "dft", "energy_above_hull_meV_per_atom": 155}, "notes_on_the_results": {"notes": ["By their coarse meshes of k-points, the list's energies can be several meV off.", "The polarisation is averaged over about 0.1 eV, and is negative since it favours the minority spin.", "This is the lowest state found from 12 collinear starts. The list's distances and energies, per Fe or Co atom, are from rougher runs with fewer k-points, on the structure relaxed from parallel spins. With the full k-points, and relaxed only where that promised a gain, the best other state whose large spins aren't parallel lies 122 meV per Fe or Co atom higher. The list leaves out further states, from +156 up."]}}